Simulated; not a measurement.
{"material": "amorphous Si₆₂Al₂₆Li₁₂ oxide", "nominal_atomic_percent": {"Al": 9.67, "Li": 4.46, "O": 62.83, "Si": 23.05}, "how_its_cells_were_made": "The learned potential PET-MAD-S 1.6 cooled 6 melts of about 100 atoms (starting temperature 4200 to 4500 K) at 120 K/ps, with its pressure corrected to DFT's, to 45% of their starting temperature, and then to 300 K in a few ps. VASP, in r²SCAN+rVV10 without spin, then relaxed each glass's atoms and volume at 0 K. Springs kept the hot anions from pairing. So fast a quench leaves more disorder than a real glass has, and the composition may really crystallise or unmix.", "cell": "Number 2 of 6. One cell's values scatter about the glass's.", "atoms_in_the_cell": {"Al": 9, "Li": 5, "O": 62, "Si": 23}, "structure": {"method": "A learned potential's quench, last relaxed in r²SCAN+rVV10 by our DFT code.", "cubic_cell_side_angstrom": 10.748, "positions_angstrom": {"Al": [[2.66, 0.92, 9.85], [6.66, 10.68, 8.23], [8.49, 3.55, 2.45], [5.55, 1.55, 0.68], [8.98, 6.8, 10.26], [4.69, 9.6, 9.81], [8.88, 4.99, 7.63], [3.7, 2.11, 6.9], [10.43, 8.5, 1.72]], "Li": [[8.86, 0.37, 2.28], [9.95, 9.82, 10.11], [3.2, 0.66, 1.88], [4.88, 3.25, 8.9], [3.02, 3.31, 4.04]], "O": [[0.03, 3.28, 4.96], [5.35, 3.25, 0.13], [6.07, 5.17, 5.42], [9.41, 8.08, 9.1], [9.61, 2.2, 2.75], [9.64, 6.89, 1.28], [4.75, 0.96, 6.13], [5.45, 7.47, 6.61], [6.93, 1.58, 8.86], [1.21, 9.22, 4.99], [7.34, 6.71, 2.47], [9.56, 5.24, 9.42], [6.94, 0.48, 1.06], [9.61, 5.79, 6.23], [6.86, 2.55, 5.85], [0.47, 1.69, 7.06], [6.38, 0.8, 4.08], [4.69, 1.63, 2.24], [3.25, 8.45, 1.13], [9.59, 7.31, 3.84], [4.48, 0.45, 10.55], [2.35, 1.83, 0.63], [9.64, 8.36, 6.34], [9.25, 0.63, 8.39], [5.01, 9.86, 8.01], [3.33, 1.85, 8.54], [2.83, 9.67, 9.72], [0.6, 3.89, 0.27], [3.14, 8.6, 6.58], [10.31, 9.88, 2.85], [7.29, 6.71, 10.53], [2.46, 2.73, 5.79], [9.27, 2.55, 10.01], [6.65, 9.67, 9.73], [4.17, 5.14, 9.73], [4.74, 3.55, 7.01], [6.08, 8.57, 1.12], [8.74, 9.37, 0.83], [1.71, 6.6, 5.52], [6.89, 2.94, 2.57], [2.91, 5.94, 7.7], [0.91, 4.41, 7.13], [4.91, 3.15, 4.32], [1.41, 3.09, 2.73], [5.22, 5.87, 1.23], [0.62, 8.95, 0.25], [7.57, 7.23, 5.35], [3.1, 4.29, 1.23], [8.75, 3.27, 7.63], [4.39, 7.73, 8.95], [2.21, 7.0, 10.06], [7.16, 10.69, 6.57], [1.14, 7.73, 2.48], [8.75, 4.35, 0.93], [3.32, 7.99, 3.94], [0.37, 9.73, 7.86], [0.64, 7.06, 7.85], [9.03, 4.9, 3.38], [0.91, 0.81, 9.52], [2.23, 10.09, 2.81], [7.33, 5.82, 7.65], [0.77, 0.99, 4.18]], "Si": [[2.12, 8.52, 10.65], [0.86, 10.21, 3.74], [9.79, 3.98, 10.53], [6.62, 6.39, 6.33], [0.13, 0.56, 8.17], [7.19, 9.7, 0.56], [5.68, 3.66, 5.72], [5.76, 2.12, 3.32], [1.84, 3.26, 1.13], [1.43, 5.95, 7.0], [0.95, 3.01, 6.28], [8.9, 6.33, 2.72], [9.17, 7.12, 5.42], [10.35, 8.3, 7.78], [2.34, 8.08, 5.26], [6.3, 0.98, 5.7], [8.48, 2.08, 8.67], [0.2, 2.4, 3.62], [6.47, 6.93, 1.13], [4.53, 4.59, 0.49], [3.39, 6.4, 9.14], [2.55, 8.45, 2.59], [4.5, 8.44, 7.4]]}}, "density": {"method": "The volume that VASP's r²SCAN+rVV10 gave after the learned potential's quench.", "known_error": "It was 4% from the measured density (root mean square) in 45 oxide glasses and dense films.", "g_per_cm3": 2.56}, "thermal_conductivity": {"method": "Calculated by the harmonic theory of Allen and Feldman, in r²SCAN+rVV10 without spin, by our plane-wave PAW DFT code. That relaxed the cell's atoms again at its volume, to 0.003 eV/Å, and found its force constants by perturbation theory, at 500 eV and Γ. They were interpolated to 4×4×4 wavevectors, with the long-ranged forces of the Born charges. A mode's diffusivity sums its couplings to the others by the heat flux, and we gave that sum's delta function a Gaussian's standard deviation of 1.5 meV, which is four spacings of the lower half of the modes. The modes have Bose–Einstein statistics, and the structure is frozen at every temperature. Anharmonicity, the long free paths of sound waves, any electrons' heat and a film's interfaces are left out.", "known_error": "It usually reads low, and it failed its check on films. For about 55 bulk oxide glasses at room temperature, it gave a median 0.8 of the measured value, and 0.65 to 1.1 for eight in ten. About a quarter of those were measured as diffusivities, which we multiplied by our own heat capacities. For 19 oxide and nitride films the median was 0.8 too, but that range was 0.5 to 1.6, and it predicted the changes between one laboratory's films no better than assuming none. In–Zn and In–Ga–Zn oxides read 0.45 to 0.75, and no oxide of Hf or Zr could be checked. Other temperatures are nearly unchecked, and the cold values can be much lower still, as Si₃N₄'s was at 100 K.", "at_300_k_w_per_m_k": 1.05, "along_x_y_and_z_at_300_k_w_per_m_k": [0.993, 1.1, 1.05], "by_temperature_w_per_m_k": {"100 K": 0.482, "150 K": 0.694, "200 K": 0.848, "250 K": 0.962, "300 K": 1.05, "400 K": 1.16, "500 K": 1.24, "600 K": 1.28}}, "dielectric_response": {"method": "Perturbation theory in r²SCAN+rVV10 by our DFT code, on a shifted 2×2×2 mesh, with the ions' part from the harmonic modes at Γ. One soft mode can dominate that part in a cell.", "known_error": "These weren't themselves checked against measurements. In 356 oxide cells both constants were a median 2% above those of a method in VASP, whose static constant erred by about 25% against measured oxides. That one was 1.6 to 1.8 times too high for five of nine films with much La or Zr, and only 0.4 to 0.6 of the four highest measured constants, those of Nb₂O₅, SrTa₂O₆, LaLuO₃ and a bismuth borate.", "electronic_dielectric_constant": 2.4, "static_dielectric_constant": 6.2, "mean_born_charges_e": {"Al": 2.75, "Li": 1.08, "O": -1.65, "Si": 3.15}}, "run_times": ["r²SCAN+rVV10 relaxation, perturbation theory with a field and Allen–Feldman sums in our DFT code (99 atoms): 339 s on 16 vCPUs (AMD EPYC)."]}